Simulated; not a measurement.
{"series": "Ions by the loss of NEt2 from AlHₙ(NEt2), in the gas", "what_changes": "the number of H ligands, n", "about": "These values are gathered from the members' own records, and the series may have further members that aren't given here. A pair of members is compared in the methods that have both. The methods disagree on it if two put it in opposite orders, each by more than any stated margin, and it's otherwise too close to tell if one is within that margin. Signs are counted likewise. A percentage is null where the mean size is within the margin. Agreement between methods doesn't show that they're right.", "quantities": [{"quantity": "the threshold at 0 K of dissociative attachment, with the electron on what is lost, in eV", "methods_and_checks": ["A threshold is the least energy that an electron has to bring for the parts at rest, with no barrier or resonance calculated, and a negative one means that the step gives out energy. Single points in PySCF, in a triple-zeta basis with diffuse functions (quadruple zeta for CCSD(T)), on ωB97X-D3(BJ) structures, with a shared spin–orbit shift and, unless the value is vertical, zero-point energy. A member may never have been made. Each ion has the lowest form that any start reached. Other isomers weren't searched for, and may lie lower. Thresholds of attachment aren't checked against measurements."], "members": [{"member": "e⁻ + Al(NEt2) → Al + NEt2⁻", "ωB97M-V": 3.08, "PBE0-D3(BJ)": 2.97, "r²SCAN-D4": 2.88, "B2GP-PLYP-D3(BJ)": 3.04, "CCSD(T)": 3.0}, {"member": "e⁻ + AlH(NEt2) → AlH + NEt2⁻", "ωB97M-V": 1.58, "PBE0-D3(BJ)": 1.89, "r²SCAN-D4": 1.97, "B2GP-PLYP-D3(BJ)": 1.83, "CCSD(T)": 1.72}, {"member": "e⁻ + AlH2(NEt2) → AlH2 + NEt2⁻", "ωB97M-V": 3.39, "PBE0-D3(BJ)": 3.2, "r²SCAN-D4": 3.1, "B2GP-PLYP-D3(BJ)": 3.36, "CCSD(T)": 3.35}], "agreement": {"margin": 0.05, "all methods": {"on_each_member's_sign": {"agree": 3, "disagree": 0}, "on_each_pair's_order": {"agree": 3, "disagree": 0}}, "PBE0-D3(BJ) against ωB97M-V": {"on_each_member's_sign": {"agree": 3, "disagree": 0}, "on_each_pair's_order": {"agree": 3, "disagree": 0}, "mean_difference": 0.00333, "mean_absolute_difference_as_percent_of_the_mean_size": 7.6, "mean_absolute_difference_in_changes_between_members_as_percent_of_their_mean_size": 27.6}, "r²SCAN-D4 against ωB97M-V": {"on_each_member's_sign": {"agree": 3, "disagree": 0}, "on_each_pair's_order": {"agree": 3, "disagree": 0}, "mean_difference": -0.0333, "mean_absolute_difference_as_percent_of_the_mean_size": 10.9, "mean_absolute_difference_in_changes_between_members_as_percent_of_their_mean_size": 37.6}, "B2GP-PLYP-D3(BJ) against ωB97M-V": {"on_each_member's_sign": {"agree": 3, "disagree": 0}, "on_each_pair's_order": {"agree": 3, "disagree": 0}, "mean_difference": 0.06, "mean_absolute_difference_as_percent_of_the_mean_size": 4.0, "mean_absolute_difference_in_changes_between_members_as_percent_of_their_mean_size": 16.0}, "CCSD(T) against ωB97M-V": {"on_each_member's_sign": {"agree": 3, "disagree": 0}, "on_each_pair's_order": {"agree": 3, "disagree": 0}, "mean_difference": 0.00667, "mean_absolute_difference_as_percent_of_the_mean_size": 3.2, "mean_absolute_difference_in_changes_between_members_as_percent_of_their_mean_size": 12.2}}}, {"quantity": "the threshold at 0 K of dissociative ionisation, in eV", "methods_and_checks": ["A threshold is the least energy that an electron has to bring for the parts at rest, with no barrier or resonance calculated, and a negative one means that the step gives out energy. Single points in PySCF, in a triple-zeta basis with diffuse functions (quadruple zeta for CCSD(T)), on ωB97X-D3(BJ) structures, with a shared spin–orbit shift and, unless the value is vertical, zero-point energy. A member may never have been made. Each ion has the lowest form that any start reached. Other isomers weren't searched for, and may lie lower. The check that follows covers only the members that are marked as within it. On 16 measured thresholds of dissociative ionisation (of halomethanes, three hydrides and three carbonyls), ωB97M-V is off by a mean of 0.25 eV (2.1%), which passes the limit of 3% that was set beforehand, as do its trends."], "members": [{"member": "e⁻ + Al(NEt2) → Al⁺ + NEt2 + 2 e⁻", "ωB97M-V": 9.39, "PBE0-D3(BJ)": 9.64, "r²SCAN-D4": 9.64, "B2GP-PLYP-D3(BJ)": 9.59, "CCSD(T)": 9.7}, {"member": "e⁻ + AlH(NEt2) → AlH⁺ + NEt2 + 2 e⁻", "ωB97M-V": 10.44, "PBE0-D3(BJ)": 10.6, "r²SCAN-D4": 10.58, "B2GP-PLYP-D3(BJ)": 10.61, "CCSD(T)": 10.74}, {"member": "e⁻ + AlH2(NEt2) → AlH2⁺ + NEt2 + 2 e⁻", "ωB97M-V": 11.02, "PBE0-D3(BJ)": 11.0, "r²SCAN-D4": 10.99, "B2GP-PLYP-D3(BJ)": 11.08, "CCSD(T)": 11.18}], "agreement": {"margin": 0.05, "all methods": {"on_each_member's_sign": {"agree": 3, "disagree": 0}, "on_each_pair's_order": {"agree": 3, "disagree": 0}}, "PBE0-D3(BJ) against ωB97M-V": {"on_each_member's_sign": {"agree": 3, "disagree": 0}, "on_each_pair's_order": {"agree": 3, "disagree": 0}, "mean_difference": 0.13, "mean_absolute_difference_as_percent_of_the_mean_size": 1.4, "mean_absolute_difference_in_changes_between_members_as_percent_of_their_mean_size": 16.6}, "r²SCAN-D4 against ωB97M-V": {"on_each_member's_sign": {"agree": 3, "disagree": 0}, "on_each_pair's_order": {"agree": 3, "disagree": 0}, "mean_difference": 0.12, "mean_absolute_difference_as_percent_of_the_mean_size": 1.4, "mean_absolute_difference_in_changes_between_members_as_percent_of_their_mean_size": 17.2}, "B2GP-PLYP-D3(BJ) against ωB97M-V": {"on_each_member's_sign": {"agree": 3, "disagree": 0}, "on_each_pair's_order": {"agree": 3, "disagree": 0}, "mean_difference": 0.143, "mean_absolute_difference_as_percent_of_the_mean_size": 1.4, "mean_absolute_difference_in_changes_between_members_as_percent_of_their_mean_size": 8.6}, "CCSD(T) against ωB97M-V": {"on_each_member's_sign": {"agree": 3, "disagree": 0}, "on_each_pair's_order": {"agree": 3, "disagree": 0}, "mean_difference": 0.257, "mean_absolute_difference_as_percent_of_the_mean_size": 2.5, "mean_absolute_difference_in_changes_between_members_as_percent_of_their_mean_size": 9.2}}}, {"quantity": "the threshold at 0 K of dissociative attachment, with the electron on what remains, in eV", "methods_and_checks": ["A threshold is the least energy that an electron has to bring for the parts at rest, with no barrier or resonance calculated, and a negative one means that the step gives out energy. Single points in PySCF, in a triple-zeta basis with diffuse functions (quadruple zeta for CCSD(T)), on ωB97X-D3(BJ) structures, with a shared spin–orbit shift and, unless the value is vertical, zero-point energy. A member may never have been made. Each ion has the lowest form that any start reached. Other isomers weren't searched for, and may lie lower. Thresholds of attachment aren't checked against measurements."], "members": [{"member": "e⁻ + Al(NEt2) → Al⁻ + NEt2", "ωB97M-V": 3.42, "PBE0-D3(BJ)": 3.05, "r²SCAN-D4": 2.89, "B2GP-PLYP-D3(BJ)": 3.41, "CCSD(T)": 3.3}, {"member": "e⁻ + AlH(NEt2) → AlH⁻ + NEt2", "ωB97M-V": 2.19, "PBE0-D3(BJ)": 2.14, "r²SCAN-D4": 2.15, "B2GP-PLYP-D3(BJ)": 2.38, "CCSD(T)": 2.25}, {"member": "e⁻ + AlH2(NEt2) → AlH2⁻ + NEt2", "ωB97M-V": 2.94, "PBE0-D3(BJ)": 2.78, "r²SCAN-D4": 2.77, "B2GP-PLYP-D3(BJ)": 3.1, "CCSD(T)": 2.96}], "agreement": {"margin": 0.05, "all methods": {"on_each_member's_sign": {"agree": 3, "disagree": 0}, "on_each_pair's_order": {"agree": 3, "disagree": 0}}, "PBE0-D3(BJ) against ωB97M-V": {"on_each_member's_sign": {"agree": 3, "disagree": 0}, "on_each_pair's_order": {"agree": 3, "disagree": 0}, "mean_difference": -0.193, "mean_absolute_difference_as_percent_of_the_mean_size": 6.8, "mean_absolute_difference_in_changes_between_members_as_percent_of_their_mean_size": 26.0}, "r²SCAN-D4 against ωB97M-V": {"on_each_member's_sign": {"agree": 3, "disagree": 0}, "on_each_pair's_order": {"agree": 3, "disagree": 0}, "mean_difference": -0.247, "mean_absolute_difference_as_percent_of_the_mean_size": 8.7, "mean_absolute_difference_in_changes_between_members_as_percent_of_their_mean_size": 39.8}, "B2GP-PLYP-D3(BJ) against ωB97M-V": {"on_each_member's_sign": {"agree": 3, "disagree": 0}, "on_each_pair's_order": {"agree": 3, "disagree": 0}, "mean_difference": 0.113, "mean_absolute_difference_as_percent_of_the_mean_size": 4.2, "mean_absolute_difference_in_changes_between_members_as_percent_of_their_mean_size": 16.3}, "CCSD(T) against ωB97M-V": {"on_each_member's_sign": {"agree": 3, "disagree": 0}, "on_each_pair's_order": {"agree": 3, "disagree": 0}, "mean_difference": -0.0133, "mean_absolute_difference_as_percent_of_the_mean_size": 2.3, "mean_absolute_difference_in_changes_between_members_as_percent_of_their_mean_size": 14.6}}}]}